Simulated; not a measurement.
{"formula": "Hf2Ge", "space_group": "P-62m", "property": "optical response and colour of a metal", "method": {"name": "r²SCAN", "program": "dft", "known_error": "In our tests on 21 metals, its reflectance near 633 nm missed the measured one by 4 percentage points in the median, but by 19 to 28 in copper, TiN and AuAl₂, and in an earlier test by 38 in VN."}, "notes": ["The spectrum is that of independent particles, without local fields or spin–orbit coupling. The free electrons' damping isn't calculated, but taken as 0.1 eV. The transitions between bands are smeared by 0.1 eV, and their lifetimes, which would smooth peaks and dips, are left out.", "A reflectance is a flat surface's at normal incidence, and the colour is that of its mirror reflection in daylight. They and ε are means over polarisations. The film is free-standing and has that mean ε, and the sunlight is AM1.5G. The sphere is far smaller than the wavelength, and a value for a range is a mean over photon energy. The dip is the lowest clear local minimum from 390 to 750 nm, and its place is only rough.", "The lowest plasmon is taken as the first energy at which ε₁ rises through zero with an ε₂ under 2, or under 5 if that zero is sharp. The strongest peak of energy loss can lie far higher. Over 8 eV ε₁ often grazes zero, so the plasmon can be many eV wide, and another zero could have counted. Its energy hasn't been tested against measurement."], "caution": "The crystal's structure or ground state is in some doubt; see the notes after the results.", "values": {"unscreened_plasma_energy_of_free_electrons_eV": 3.05, "least_unscreened_plasma_energy_over_polarisations_eV": 2.0, "polarisation_of_plasmon_and_onset": "along c", "lowest_plasmon_eV": 18.2, "interband_onset_eV": null, "reflectance_percent": {"450 nm": 45, "550 nm": 60, "633 nm": 57, "650 nm": 57}, "permittivity_at_633_nm": {"ε1": 3.9, "ε2": 28}, "dip_in_reflectance": {"wavelength_nm": 390, "reflectance_percent": 37}, "interband_ε2": {"0.5 eV": 40, "0.75 eV": 24, "1 eV": 19, "1.25 eV": 20, "1.5 eV": 27, "2 eV": 27, "3 eV": 9.6, "5 eV": 8.9}, "colour_CIELAB": {"L*": 81, "a*": -7, "b*": 12, "C*": 14}, "sunlight_absorbed_by_an_opaque_piece_percent": 46, "daylight_through_a_10_nm_film_percent": 18, "width_of_hyperbolic_range_eV": 0.0, "absorption_of_a_small_sphere_in_water_um2_per_um3": {"400 to 700 nm": 16, "700 to 1350 nm": 3.7}, "mean_interband_ε2_from_800_to_2500_nm": 24}, "structure": {"cell": {"a": 7.338, "c": 3.747}, "sites": [["Hf", "3f", 0.4046, 0, 0], ["Hf", "3g", 0.7439, 0, 0.5], ["Ge", "1a", 0, 0, 0], ["Ge", "2d", "1/3", "2/3", 0.5]], "relaxed_in": "r²SCAN", "starting_structure": "a calculated one from the Alexandria database"}, "ground_state": {"method": "r²SCAN", "program": "dft", "energy_above_hull_meV_per_atom": 45, "magnetic_order": "none"}, "notes_on_the_results": {"notes": ["The free electrons' plasma energy is 3.05 eV (2.0 across c and 4.5 along c). The plasmon is given for light polarised along c, where the crystal conducts best. That polarisation's ε₁ first rises through zero at 0.82 eV, but with an ε₂ of 21 that is too damped to count as a plasmon. The lowest zero that is sharp, or has little loss, is the plasmon at 18.20 eV.", "Up to 8 eV, the mean ε₂ of the transitions between bands has local peaks of 32 at 1.7 eV, 15 at 3.8 eV and 10 at 6.0 eV. For light polarised along c, the ε₂ of the transitions between bands is already over 1 at 0.3 eV, the lowest energy that is looked at, so no onset is given. A clear window, in which it stays under 1 just above the plasmon, is looked for only where the plasmon lies under 5 eV.", "Between 0.5 and 5 eV, a small sphere of it in water absorbs with its most prominent peak at 2.76 eV, where its cross-section for each volume is 30 μm² per μm³ and ε is −1.5 + 8.8i for the polarisation that absorbs most. By 5 eV that cross-section has risen further, to 56. The sphere's plasmon needs ε₁ near −3.5 and a small ε₂.", "From 3.83 eV to 5.18 eV, ε₁ is negative for one polarisation and positive for another, and that is the widest of several such stretches. But to count as hyperbolic it has to be larger in size than ε₂ in both, and no such range is 0.05 eV wide. Within that stretch it comes nearest at 4.16 eV, where ε is −2.2 + 13i across c and 2.4 + 12i along c.", "The remaining notes are on the crystal's structure and ground state.", "The crystal lies 45 meV per atom above another structure of this formula, one from the Materials Project in space group I4/mcm."]}, "run_times": {"this_property": ["r²SCAN single point with independent-particle optics (9 atoms, 432 k-points, 181 bands, k·p interpolation between the k-points): 2.2 min on 4 vCPUs (AMD EPYC)."]}}